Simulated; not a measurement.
{"material": "amorphous Ge₃₈Sb₂₁Se₄₁", "family": "chalcogenide glasses", "design": {"Ge": 38, "As": 0, "Sb": 21, "Si": 0, "Ga": 0, "chalcogens": {"Se": 100}}, "nominal_atomic_percent": {"Ge": 38, "Sb": 21, "Se": 41.0}, "method": "A learned potential (a NEP fitted to r²SCAN-D3) cooled 16 melts of about 400 atoms from 1400 K at 0.5 K/ps in LAMMPS. The melts were cooled under 0.1 GPa, which was then released. The densities and neighbours are the potential's, at 300 K, over the 16 that stayed amorphous. The mean coordination counts an atom's neighbours, which lie within 1.18 times the sum of the covalent radii. The neighbours are counted in the same way. The rest are means over small cells, which the potential quenched faster. r²SCAN-D3 in the DFT code relaxed the atoms without spin, in a cell whose volume the potential had set, and HSE06 was run on the result. A gap lies between a cell's highest filled and lowest empty levels at Γ. The gap without tail states leaves about four orbitals per hundred atoms out of each band. The formation energy is from the elements' crystals, with no correction. The quench is many orders of magnitude faster than any real melt's, and the glass has no hydrogen or pores, so a deposited film may be denser or lighter. This composition may crystallise or unmix when it is really melted. In tests r²SCAN-D3 lowered the potential's resting cells by 20 to 75 meV/atom, so the potential's structures are approximate.", "check_against_measurements": {"summary": "This method's density was compared with 44 bulk chalcogenide glasses. It was 5% low on average and 12% low at worst, and a change between any two was off by 4.4% (root mean square). Between like glasses of one series it did no better than keeping the volume of an atom constant. The error follows the composition, for a reason that is unchecked. Ge–As–Se glasses with at most 25% Ge and at least 60% Se were 6 to 10% too light and GeS₂ 12%, while selenides with 33 to 40% Ge were within 2%, glasses with Ga within about 3%, and tellurides 0 to 5% too light. The number density is the same quantity over the known mean mass, so it has the same errors. No deposited film was compared, and nor was any gap, formation energy or coordination number.", "properties": {"density": {"bar": "met", "least_change_taken_as_resolved": "13%"}, "number density": {"bar": "met", "least_change_taken_as_resolved": "13%"}}}, "density_g_per_cm3": {"mean": 5.004, "standard_error": 0.008}, "atoms_per_nm3": {"mean": 35.229, "standard_error": 0.056}, "mean_coordination": {"mean": 3.11, "standard_error": 0.008}, "formation_energy_ev_per_atom": {"mean": -0.062, "standard_error": 0.004}, "r2scan_gap_ev": {"mean": 0.531, "standard_error": 0.062}, "r2scan_gap_without_tail_states_ev": {"mean": 1.203, "standard_error": 0.048}, "hse06_gap_ev": {"mean": 0.755, "standard_error": 0.071}, "hse06_gap_without_tail_states_ev": {"mean": 1.519, "standard_error": 0.057}, "each_glass_density_g_per_cm3": [4.95, 4.985, 4.978, 5.005, 4.976, 5.043, 5.07, 5.0, 5.043, 5.013, 4.963, 5.003, 5.01, 5.034, 4.984, 5.013], "neighbours": {"Ge": {"Ge": {"number": 1.175, "distance_angstrom": 2.521}, "Sb": {"number": 0.671, "distance_angstrom": 2.74}, "Se": {"number": 1.965, "distance_angstrom": 2.471}}, "Sb": {"Ge": {"number": 1.214, "distance_angstrom": 2.74}, "Sb": {"number": 1.237, "distance_angstrom": 2.966}, "Se": {"number": 0.955, "distance_angstrom": 2.722}}, "Se": {"Ge": {"number": 1.821, "distance_angstrom": 2.471}, "Sb": {"number": 0.489, "distance_angstrom": 2.722}}}, "small_cells": {"asked": 6, "relaxed": 6, "with_hse06": 6, "whose_relaxation_ended_early": 0, "with_crystalline_order": 0}, "run_times": ["a learned potential's quench at 0.5 K/ps in LAMMPS, 4 melts to a run, 4 runs (400 atoms): 5,641 to 7,842 s each on 4 vCPUs (AMD EPYC).", "a learned potential's quench of 6 small cells in LAMMPS (78 atoms): 261 s on 4 vCPUs (AMD EPYC).", "r²SCAN-D3 relaxation, 6 runs (78 to 83 atoms): 113 to 517 s each on 16 vCPUs (Intel Xeon).", "r²SCAN-D3 single point, 6 runs (78 to 83 atoms): 12 to 19 s each on 16 vCPUs (Intel Xeon).", "HSE06 single point, 6 runs (78 to 83 atoms): 37 to 75 s each on 16 vCPUs (Intel Xeon)."]}